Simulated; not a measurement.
{"film": "amorphous In–Ga oxide (In:Ga = 2:1)", "defect": "one added H", "method": "Plane-wave PAW DFT in VASP 6.6.1, with the potentials In_d, Ga_d_GW, Zn, O and H, at 450 eV, in a periodic amorphous cell of about 72 metal atoms, made self-consistent at the one k-point (¼, ¼, ¼). Each run begins with a rough one in PBEsol, which in a charged cell gives a BRMIX warning, as it starts from neutral atoms. Every run is a single point at a structure that r²SCAN relaxed in our DFT code, in a cell that a learned potential had quenched. A defect's structure is a minimum from a search about one site. It needn't be the lowest there, nor its charge the stable one. The cell has one defect for about 100 O, and a uniform background cancels any charge. Its O are matched to the perfect film's by the least movement, which also names any vacant site, and a distance from the defect is from the nearest of that site and its H. r²SCAN and LAK are meta-GGAs, and HSE06 is a screened hybrid. A quadrupole coupling, as NMR sees it, is C_Q = eQV_zz/h, where V_zz is the largest principal value in size of the electric field gradient at the nucleus, with the atoms at rest and no spin. η is that tensor's asymmetry, from 0 to 1, and near 1 the sign of C_Q means little. Q is 2.85783 for ²H, −25.58 for ¹⁷O, 772 for ¹¹⁵In, 107 for ⁷¹Ga and 122 for ⁶⁷Zn, in mb (Pyykkö, Mol. Phys. 116, 1328, 2018), the last good to 8%. The cores are frozen, so their polarisation is left out. The atoms described are any H, any hydroxyl's O, the nearest metal to any H on metal and, where electrons are trapped, the nearby metal or pair of metals whose spheres gain most s electrons in r²SCAN. Beside an H, those must also match the metals that hold the electrons in our DFT code. If that leaves no O or no metal, the most changed one is added, which is that within 4 Å whose 1s level the defect moves most, up or down. In, Ga and Zn count as bonded to O within 2.65, 2.35 and 2.5 Å, and to H within 2.45, 2.2 and 2.25, and H to O within 1.3. Sites with no such form, which can be most of them, give no value. Two sites that lead to one form count once, and a quantity is over those that have it in all its methods.", "film's_making": "The film is modelled by 8 cubic, periodic and stoichiometric cells of 180 atoms, with no surface and no hydrogen of their own. A learned potential cooled each from a melt, at 10 K/ps from 1,900 to 700 K, at no pressure. r²SCAN relaxed the cells to zero pressure, though a cube keeps a shear stress of about 1 GPa, and aged them: it put a vacancy (neutral, and +2) or a proton at each O, or a hydride beside each metal atom, relaxed, undid that and relaxed again, and kept any form that was over 0.04 eV lower with no O–O or metal–metal bond. A wider search can still find lower ones. A sputtered or ALD film isn't made so, and its structure may differ.", "known_errors": "Against PySCF's r²SCAN with all electrons in 11 small molecules, the gradients at In, Ga and Zn were on average 10 to 12% too small with the usual potentials, and 2 to 4% with semicore ones, which free the next s and p shells. With either they were about 4% too small at O, and 3% too large at H. In four cells of amorphous InGaZnO₄, semicore potentials raised In's by 10%, Ga's by 9% and Zn's by 4%. No value here is corrected for that. In five defects' cells with the usual potentials, a cutoff of 600 eV or four k-points moved an element's in r²SCAN by under 1% on average. No larger cell was tried, and no second code has repeated a film.", "lab_check": "Against seven measured couplings of Zn, Ga and O in crystalline oxides and hydroxides, r²SCAN's median miss was 20%, which misses our bar of 15%, LAK's 20% and HSE06's 18%. r²SCAN's were 20 to 26% too small at three Ga, 43% at the one Zn, and up to 17% too large at three O. With semicore potentials, which we tried afterwards, its median miss was 18%. We found none at In or H, or in a film.", "summary_of": "Quadrupole couplings", "density_g/cm³": 6.44, "cells": 8, "the size of ²H's C_Q at a hydroxyl's H at charge +1, in MHz": {"values": 33, "how_many_of_those_are_of_a_form_that": {"leaves a lasting rearrangement of the film": 4, "lies over another that a wider search found at its site": 2}, "mean": {"r²SCAN": 0.225, "LAK": 0.223, "HSE06": 0.226}, "standard_deviation": {"r²SCAN": 0.044, "LAK": 0.046, "HSE06": 0.045}, "least": {"r²SCAN": 0.142, "LAK": 0.137, "HSE06": 0.142}, "most": {"r²SCAN": 0.29, "LAK": 0.29, "HSE06": 0.291}, "mean_by_the_atom's_neighbours,_or_for_a_hydroxyl's_H_by_its_O's": {"In2 (7 values)": {"r²SCAN": 0.266, "LAK": 0.265, "HSE06": 0.267}, "In2Ga (4 values)": {"r²SCAN": 0.254, "LAK": 0.253, "HSE06": 0.255}, "In3 (11 values)": {"r²SCAN": 0.21, "LAK": 0.208, "HSE06": 0.211}, "InGa (3 values)": {"r²SCAN": 0.215, "LAK": 0.213, "HSE06": 0.216}, "InGa2 (7 values)": {"r²SCAN": 0.206, "LAK": 0.204, "HSE06": 0.207}}}, "the size of ²H's C_Q at a hydroxyl's H at charge −1 (with two electrons trapped on metals), in MHz": {"values": 33, "how_many_of_those_are_of_a_form_that": {"is shallow in r²SCAN, and may ionise in a larger cell": 17, "leaves a lasting rearrangement of the film": 15, "is of a sort that in HSE06 is almost never as stable as charge +1, except in Ga-rich films with no In": 33, "relaxes to another structure in HSE06": 4, "lies over another that a wider search found at its site": 6}, "mean": {"r²SCAN": 0.241, "LAK": 0.24, "HSE06": 0.243}, "standard_deviation": {"r²SCAN": 0.041, "LAK": 0.042, "HSE06": 0.041}, "least": {"r²SCAN": 0.156, "LAK": 0.151, "HSE06": 0.157}, "most": {"r²SCAN": 0.296, "LAK": 0.297, "HSE06": 0.299}, "mean_by_the_atom's_neighbours,_or_for_a_hydroxyl's_H_by_its_O's": {"In2 (5 values)": {"r²SCAN": 0.271, "LAK": 0.271, "HSE06": 0.273}, "In2Ga (10 values)": {"r²SCAN": 0.232, "LAK": 0.231, "HSE06": 0.233}, "In3 (14 values)": {"r²SCAN": 0.236, "LAK": 0.234, "HSE06": 0.237}, "InGa (4 values)": {"r²SCAN": 0.246, "LAK": 0.245, "HSE06": 0.248}}}, "the size of ²H's C_Q at an H on metal at charge −1, in MHz": {"values": 32, "how_many_of_those_are_of_a_form_that": {"is of a sort that usually isn't the lowest at this charge": 32, "leaves a lasting rearrangement of the film": 13, "relaxes to another structure in HSE06": 2}, "mean": {"r²SCAN": 0.059, "LAK": 0.061, "HSE06": 0.06}, "standard_deviation": {"r²SCAN": 0.016, "LAK": 0.017, "HSE06": 0.016}, "least": {"r²SCAN": 0.034, "LAK": 0.036, "HSE06": 0.036}, "most": {"r²SCAN": 0.095, "LAK": 0.099, "HSE06": 0.096}, "mean_by_the_atom's_neighbours,_or_for_a_hydroxyl's_H_by_its_O's": {"Ga (3 values)": {"r²SCAN": 0.078, "LAK": 0.081, "HSE06": 0.079}, "In (4 values)": {"r²SCAN": 0.054, "LAK": 0.057, "HSE06": 0.055}, "In2 (14 values)": {"r²SCAN": 0.054, "LAK": 0.056, "HSE06": 0.056}, "In3 (3 values)": {"r²SCAN": 0.043, "LAK": 0.044, "HSE06": 0.044}, "InGa (8 values)": {"r²SCAN": 0.067, "LAK": 0.069, "HSE06": 0.068}}}, "the size of ¹¹⁵In's C_Q at a metal with a share of the trapped electrons at charge −1 (with two electrons trapped on metals), in MHz": {"values": 48, "how_many_of_those_are_of_a_form_that": {"is of a sort that in HSE06 is almost never as stable as charge +1, except in Ga-rich films with no In": 48, "relaxes to another structure in HSE06": 5, "is shallow in r²SCAN, and may ionise in a larger cell": 22, "lies over another that a wider search found at its site": 7, "leaves a lasting rearrangement of the film": 21}, "mean": {"r²SCAN": 271, "LAK": 280, "HSE06": 288}, "standard_deviation": {"r²SCAN": 97, "LAK": 98, "HSE06": 102}, "most": {"r²SCAN": 470, "LAK": 483, "HSE06": 500}, "mean_by_the_atom's_neighbours,_or_for_a_hydroxyl's_H_by_its_O's": {"3 O (8 values)": {"r²SCAN": 315, "LAK": 326, "HSE06": 335}, "4 O (27 values)": {"r²SCAN": 274, "LAK": 283, "HSE06": 292}, "5 O (12 values)": {"r²SCAN": 233, "LAK": 242, "HSE06": 249}}}, "the size of ¹¹⁵In's C_Q at the most changed metal within 4 Å at charge +1, in MHz": {"values": 19, "how_many_of_those_are_of_a_form_that": {"leaves a lasting rearrangement of the film": 3, "lies over another that a wider search found at its site": 1}, "mean": {"r²SCAN": 215, "LAK": 213, "HSE06": 227}, "standard_deviation": {"r²SCAN": 86, "LAK": 85, "HSE06": 90}, "least": {"r²SCAN": 52, "LAK": 53, "HSE06": 56}, "most": {"r²SCAN": 362, "LAK": 356, "HSE06": 380}, "mean_by_the_atom's_neighbours,_or_for_a_hydroxyl's_H_by_its_O's": {"5 O (5 values)": {"r²SCAN": 267, "LAK": 263, "HSE06": 281}, "6 O (14 values)": {"r²SCAN": 197, "LAK": 195, "HSE06": 208}}}, "the size of ¹¹⁵In's C_Q at the nearest metal to an H on metal at charge −1, in MHz": {"values": 21, "how_many_of_those_are_of_a_form_that": {"leaves a lasting rearrangement of the film": 10, "is of a sort that usually isn't the lowest at this charge": 21}, "mean": {"r²SCAN": 245, "LAK": 244, "HSE06": 256}, "standard_deviation": {"r²SCAN": 91, "LAK": 90, "HSE06": 95}, "least": {"r²SCAN": 88, "LAK": 90, "HSE06": 92}, "most": {"r²SCAN": 446, "LAK": 444, "HSE06": 467}, "mean_by_the_atom's_neighbours,_or_for_a_hydroxyl's_H_by_its_O's": {"4 O and 1 H (4 values)": {"r²SCAN": 223, "LAK": 221, "HSE06": 233}, "5 O and 1 H (14 values)": {"r²SCAN": 245, "LAK": 244, "HSE06": 256}, "6 O and 1 H (3 values)": {"r²SCAN": 275, "LAK": 275, "HSE06": 289}}}, "the size of ¹⁷O's C_Q at a hydroxyl's O at charge +1, in MHz": {"values": 33, "how_many_of_those_are_of_a_form_that": {"leaves a lasting rearrangement of the film": 4, "lies over another that a wider search found at its site": 2}, "mean": {"r²SCAN": 5.23, "LAK": 5.44, "HSE06": 5.25}, "standard_deviation": {"r²SCAN": 1.25, "LAK": 1.15, "HSE06": 1.3}, "least": {"r²SCAN": 2.96, "LAK": 3.25, "HSE06": 2.96}, "most": {"r²SCAN": 7.89, "LAK": 7.7, "HSE06": 8.06}, "mean_by_the_atom's_neighbours,_or_for_a_hydroxyl's_H_by_its_O's": {"In2 (7 values)": {"LAK": 6.61, "HSE06": 6.57}, "In2Ga (4 values)": {"r²SCAN": 5.77, "LAK": 6.06, "HSE06": 5.75}, "In3 (11 values)": {"r²SCAN": 4.47, "LAK": 4.82, "HSE06": 4.43}, "InGa (3 values)": {"r²SCAN": 6.11, "LAK": 6.04, "HSE06": 6.24}, "InGa2 (7 values)": {"r²SCAN": 4.49, "LAK": 4.72, "HSE06": 4.53}}}, "the size of ¹⁷O's C_Q at a hydroxyl's O at charge −1 (with two electrons trapped on metals), in MHz": {"values": 33, "how_many_of_those_are_of_a_form_that": {"is shallow in r²SCAN, and may ionise in a larger cell": 17, "leaves a lasting rearrangement of the film": 15, "is of a sort that in HSE06 is almost never as stable as charge +1, except in Ga-rich films with no In": 33, "relaxes to another structure in HSE06": 4, "lies over another that a wider search found at its site": 6}, "mean": {"r²SCAN": 5.35, "LAK": 5.63, "HSE06": 5.35}, "standard_deviation": {"r²SCAN": 1.05, "LAK": 1.02, "HSE06": 1.06}, "least": {"r²SCAN": 3.37, "LAK": 3.7, "HSE06": 3.41}, "most": {"r²SCAN": 6.98, "LAK": 7.19, "HSE06": 7.17}, "mean_by_the_atom's_neighbours,_or_for_a_hydroxyl's_H_by_its_O's": {"In2 (5 values)": {"r²SCAN": 5.98, "LAK": 6.17, "HSE06": 6.06}, "In2Ga (10 values)": {"LAK": 5.75}, "In3 (14 values)": {"r²SCAN": 4.89, "LAK": 5.24, "HSE06": 4.85}, "InGa (4 values)": {"r²SCAN": 5.8, "LAK": 6.02, "HSE06": 5.84}}}, "the size of ¹⁷O's C_Q at the most changed O within 4 Å at charge −1, in MHz": {"values": 32, "how_many_of_those_are_of_a_form_that": {"is of a sort that usually isn't the lowest at this charge": 32, "leaves a lasting rearrangement of the film": 13, "relaxes to another structure in HSE06": 2}, "mean": {"r²SCAN": 3.93, "LAK": 3.68, "HSE06": 4.11}, "standard_deviation": {"r²SCAN": 1.41, "LAK": 1.31, "HSE06": 1.48}, "least": {"r²SCAN": 1.67, "LAK": 1.59, "HSE06": 1.76}, "most": {"r²SCAN": 6.79, "LAK": 6.33, "HSE06": 7.05}, "mean_by_the_atom's_neighbours,_or_for_a_hydroxyl's_H_by_its_O's": {"In2Ga (10 values)": {"r²SCAN": 4.69, "LAK": 4.38, "HSE06": 4.91}, "In2Ga2 (3 values)": {"r²SCAN": 2.32, "LAK": 2.22, "HSE06": 2.42}, "In3 (6 values)": {"r²SCAN": 5.65, "LAK": 5.25, "HSE06": 5.93}, "In3Ga (6 values)": {"r²SCAN": 2.34, "LAK": 2.21, "HSE06": 2.43}, "In4 (4 values)": {"r²SCAN": 2.85, "LAK": 2.66, "HSE06": 2.99}}}, "the size of ⁷¹Ga's C_Q at a metal with a share of the trapped electrons at charge −1 (with two electrons trapped on metals), in MHz": {"values": 10, "how_many_of_those_are_of_a_form_that": {"is shallow in r²SCAN, and may ionise in a larger cell": 6, "leaves a lasting rearrangement of the film": 6, "is of a sort that in HSE06 is almost never as stable as charge +1, except in Ga-rich films with no In": 10, "lies over another that a wider search found at its site": 3, "relaxes to another structure in HSE06": 1}, "mean": {"r²SCAN": 17.4, "LAK": 18.4, "HSE06": 18.3}, "standard_deviation": {"r²SCAN": 8.7, "LAK": 8.8, "HSE06": 8.9}, "least": {"HSE06": 6.0}, "most": {"r²SCAN": 33.0, "LAK": 32.6, "HSE06": 33.8}}, "the size of ⁷¹Ga's C_Q at the most changed metal within 4 Å at charge +1, in MHz": {"values": 14, "how_many_of_those_are_of_a_form_that": {"lies over another that a wider search found at its site": 1, "leaves a lasting rearrangement of the film": 1}, "mean": {"r²SCAN": 21.1, "LAK": 21.3, "HSE06": 21.8}, "standard_deviation": {"r²SCAN": 3.9, "LAK": 4.1, "HSE06": 4.0}, "least": {"r²SCAN": 14.5, "LAK": 14.5, "HSE06": 15.2}, "most": {"r²SCAN": 27.1, "LAK": 27.5, "HSE06": 27.8}, "mean_by_the_atom's_neighbours,_or_for_a_hydroxyl's_H_by_its_O's": {"4 O (7 values)": {"r²SCAN": 18.9, "LAK": 19.0, "HSE06": 19.7}, "5 O (4 values)": {"r²SCAN": 22.5, "LAK": 22.7, "HSE06": 23.3}, "6 O (3 values)": {"r²SCAN": 24.1, "LAK": 24.6, "HSE06": 24.9}}}, "the size of ⁷¹Ga's C_Q at the nearest metal to an H on metal at charge −1, in MHz": {"values": 11, "how_many_of_those_are_of_a_form_that": {"is of a sort that usually isn't the lowest at this charge": 11, "leaves a lasting rearrangement of the film": 3, "relaxes to another structure in HSE06": 2}, "mean": {"r²SCAN": 17.0, "LAK": 17.1, "HSE06": 17.5}, "standard_deviation": {"r²SCAN": 7.7, "LAK": 7.8, "HSE06": 7.9}, "least": {"r²SCAN": 7.4, "LAK": 7.3, "HSE06": 7.8}, "most": {"r²SCAN": 29.1, "LAK": 29.2, "HSE06": 29.8}, "mean_by_the_atom's_neighbours,_or_for_a_hydroxyl's_H_by_its_O's": {"3 O and 1 H (5 values)": {"r²SCAN": 21.2, "LAK": 21.2, "HSE06": 21.7}, "4 O and 1 H (5 values)": {"r²SCAN": 13.9, "LAK": 14.0, "HSE06": 14.3}}}}